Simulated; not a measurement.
{"formula": "Sr3GaSb3", "space_group": "Cmce", "property": "relaxed structure and formation energy", "method": {"name": "r²SCAN+rVV10", "program": "dft"}, "notes": ["A learned potential took the relaxation's first steps, and DFT finished it. No distortion of lower symmetry was looked for, except any that an order of spins or orbitals brings, so the crystal may be unstable against one.", "The values with spin–orbit coupling rest on a further run, with no atom moved. All the others leave it out.", "The hull is built from a list of measured and predicted phases of these elements, in the same method. Most of those were relaxed by a learned potential and then loosely by DFT, which in a few left the potential's cell as it was.", "A label such as Sr1 counts that element's sites, in the structure's order.", "Its band edges weren't searched for again with spin–orbit coupling, so its gap with that may be too wide. Its two gaps alone don't show whether spin–orbit coupling has inverted the bands.", "With spin–orbit coupling a gap in r²SCAN+rVV10 is usually too narrow, unless the bands are inverted, so it needn't be nearer the real one than the gap without."], "caution": "Some of these results are doubtful; see the notes after them.", "structure": {"cell": {"a": 20.444, "b": 6.862, "c": 13.488}, "sites": [["Sr", "8f", 0, 0.1953, 0.1432], ["Sr", "16g", 0.175, 0.202, 0.872], ["Ga", "8d", 0.4122, 0, 0], ["Sb", "8f", 0, 0.2093, 0.3915], ["Sb", "16g", 0.1612, 0.2149, 0.6237]], "relaxed_in": "r²SCAN+rVV10", "before_relaxation": {"source": "a calculated one from the Alexandria database", "space_group": "Cmce", "cell": {"a": 20.688, "b": 6.932, "c": 13.607}, "sites": [["Sr", "8f", 0, 0.1954, 0.1427], ["Sr", "16g", 0.1754, 0.202, 0.8726], ["Ga", "8d", 0.4122, 0, 0], ["Sb", "8f", 0, 0.2095, 0.3907], ["Sb", "16g", 0.1613, 0.216, 0.6246]]}}, "values": {"formation_energy_eV_per_atom": -1.06, "energy_above_hull_meV_per_atom": 5, "cohesive_energy_eV_per_atom": 3.52, "band_gap_eV": 0.31, "gap_is_direct": true, "least_direct_gap_eV": 0.31, "density_g_per_cm3": 4.9, "volume_Å3_per_atom": 33.79, "magnetic_order": "none", "formation_energy_with_spin_orbit_eV_per_atom": -1.061, "band_gap_with_spin_orbit_eV": 0.12, "least_direct_gap_with_spin_orbit_eV": 0.12, "dimensions_of_bonding": 3, "is_polar": false, "nearest_neighbours_Å": {"Ga–Sb": 2.68, "Sr–Ga": 3.22, "Sr–Sb": 3.35}, "neighbours": {"Sr1": "6 Sb at 3.35 to 3.56 Å and 2 Ga at 3.37 Å", "Sr2": "1 Ga at 3.22 Å and 6 Sb at 3.35 to 3.64 Å", "Ga": "4 Sb (2 at 2.68 and 2 at 2.73 Å) and 4 Sr (2 at 3.22 and 2 at 3.37 Å)", "Sb1": "2 Ga at 2.73 Å (82° apart) and 6 Sr at 3.35 to 3.64 Å", "Sb2": "1 Ga at 2.68 Å and 6 Sr at 3.35 to 3.53 Å"}, "shortest_distances_of_other_pairs_Å": {"Ga–Ga": 3.59}, "lowest_mixture_of_other_formulas": [{"formula": "Sr5Ga2Sb6", "space_group": "Pbam", "share_of_atoms": 0.58, "formation_energy_eV_per_atom": -0.966, "structure_is_by_analogy": true}, {"formula": "Sr11GaSb9", "space_group": "Iba2", "share_of_atoms": 0.375, "formation_energy_eV_per_atom": -1.215, "structure_is_by_analogy": true}, {"formula": "SrGa4", "space_group": "I4/mmm", "share_of_atoms": 0.045, "formation_energy_eV_per_atom": -0.492, "structure_is_from": "the Materials Project"}], "energy_above_that_mixture_meV_per_atom": -22}, "measured": ["Measured on Sr3GaSb3 (P21/c): density 4.92 g/cm³ (theoretical density from unit cell).", "Measured on Sr3GaSb3 (monoclinic, P21/c): density 4.92 g/cm³ (from X-ray cell).", "Measured on Sr3GaSb3 (P21/c): volume 33.64 Å³/atom (diffraction)."], "notes_on_the_results": {"notes": ["With a gap as narrow as this crystal's, r²SCAN+rVV10 can put the wrong valley lowest, as it does in Ge.", "The formation energy is relative to fcc Sr (ferromagnetic in r²SCAN+rVV10, unlike the real metal; the moments lower that metal by about 8 meV per Sr atom), α-Ga and rhombohedral Sb.", "The crystal lies 5 meV per atom above another structure of this formula, a measured one (COD 7222863) in space group P2_1/c. That structure has a formation energy of −1.065 eV per atom and 33.6 Å³ per atom, and is listed with 56 atoms in its primitive cell. On its own mesh of k-points, that structure's gap is 0.6 eV in r²SCAN+rVV10 (a full calculation, which looks between those k-points, may find it up to 1 eV narrower, or closed).", "The relaxed crystal is itself among the listed phases, one built by analogy with a form of Sr₃AlSb₃.", "No moments survive from a start with parallel spins.", "The band gap is direct, at Γ.", "In r²SCAN+rVV10, a gap as narrow as this crystal's is often half the real one, or less."], "on_the_method": {"known_error": "On compounds with a large volume per atom in our tests, it missed measured formation enthalpies by 0.06 eV per atom and volumes by 1.7% on average. Its competing phases and elements may have used any of our builds. Put on one zero, their energies agreed within 0.13 meV per atom in nine of ten, but about one magnetic run in fifty ended in another state."}}, "run_times": {"relaxation_and_ground_state": ["The learned potential PET-MAD, first guess at the structure, which DFT may not use (28 atoms): 12 s on 4 vCPUs (Intel Xeon).", "r²SCAN+rVV10 single point, 3 runs (28 atoms): from 20 s (48 k-points) to 27 s (12 k-points, spin-polarised) on 16 vCPUs (Intel Xeon), summing to 67 s.", "r²SCAN+rVV10 single point, 2 runs (28 atoms, 12 k-points): 12 s (light settings) and 33 s on 4 vCPUs.", "r²SCAN+rVV10 relaxation (28 atoms, 24 k-points, 6 steps): 26 s on 16 vCPUs (Intel Xeon).", "r²SCAN+rVV10 single point with band energies, 2 runs (28 atoms, 45 k-points): 28 s (bands at 4 k-points) and 74 s (bands at 49 k-points) on 16 vCPUs (Intel Xeon).", "r²SCAN+rVV10+SOC single point with band energies (28 atoms, 12 k-points, bands at 7 k-points): 70 s on 16 vCPUs (Intel Xeon).", "Together these used 74 vCPU-minutes."]}}